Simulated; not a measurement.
{"formula": "VRh6Zn5", "space_group": "Cmmm", "property": "electric field gradients and quadrupole couplings", "method": {"name": "r²SCAN", "program": "dft", "known_error": "In our tests on 74 crystals, 83 quadrupole couplings of various elements lay typically 10% from the measured ones, and within 25% four times in five, though small ones can be far off."}, "caution": "Some of these results are doubtful; see the notes after them.", "values": {"sites": null}, "structure": {"cell": {"a": 4.22, "b": 12.624, "c": 5.985}, "sites": [["V", "2a", 0, 0, 0], ["Rh", "4l", 0, 0.5, 0.2452], ["Rh", "8n", 0, 0.1633, 0.2477], ["Zn", "2d", 0, 0, 0.5], ["Zn", "4i", 0, 0.3315, 0], ["Zn", "4j", 0, 0.3327, 0.5]], "relaxed_in": "r²SCAN", "starting_structure": "a calculated one from the Alexandria database"}, "ground_state": {"method": "r²SCAN", "program": "dft", "energy_above_hull_meV_per_atom": 0, "magnetic_order": "none"}, "notes_on_the_results": {"notes": ["The gradients are for atoms at rest. Vzz is the tensor's principal value of largest size, in 10²¹ V/m², and η its asymmetry. C_Q is the size of eQVzz/h, for ⁵¹V, which has spin 7/2 and Q = −52 mb (Stone, IAEA, INDC(NDS)-0833, 2021). A site's number counts its element's sites in the structure's order. None is given as a value, since a gradient at V didn't settle.", "The gradient at V didn't settle, since its Vzz of about +0.02 changes by 0.04 on a coarser mesh of k-points.", "Vzz at other sites: Rh1 −4.26, Rh2 +4.89, Zn1 +1.74, Zn2 −0.37, Zn3 −0.82.", "At another element's site that isn't called unsure, a coarser mesh of k-points may change the gradient by up to a quarter, or by 0.04 × 10²¹ V/m² where it is small."]}, "run_times": {"this_property": ["r²SCAN single point with electric field gradients (12 atoms, 1,200 k-points): 21 s on 16 vCPUs (AMD EPYC).", "r²SCAN single point with electric field gradients (12 atoms, 540 k-points): 53 s on 4 vCPUs (AMD EPYC).", "Together these used 9.1 vCPU-minutes."]}}